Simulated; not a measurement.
{"formula": "Y2NiPtC", "space_group": "P4/mmm", "property": "orbital make-up of the electronic states", "method": {"name": "r²SCAN, with Löwdin's projections of the states", "program": "our DFT code", "known_error": "In our tests on 61 crystals, our DFT code and VASP agreed within 0.05 eV on a centre and 1 point on a share nine times in ten, but another choice of orbitals often changes a share by 10 to 60% of itself, and typically moves a centre by 0.1 eV, or by 0.3 for an early metal's d and 0.7 for a metal's p."}, "notes": ["Our DFT code projects the states on free atoms' orbitals, made orthogonal by Löwdin's method, and our own script averages over energy, so counts and shares are approximate.", "A shell's centre is the mean energy of the middle 80% of its filled states, over all its element's atoms, and its marks are the means around their 10% and 90% points. Its count includes its share of the bonds, so a formally empty shell has one too.", "Energies are from the Fermi level, and states are counted down to −12 eV, or −17 for Y 4d and C 2p. A shell may have gaps between its marks, so its centre is a mean and needn't be a level. Weight in a distant band can pull a mark far out, and the centre too.", "Densities of states are of both spins, and are converged to about 5%, except beside narrow peaks and in dips. Those at the Fermi level are averaged over about 0.1 eV, so beside a steep edge they take in its tail.", "The rest of the states lies in shells that aren't named, such as most elements' outer s, or in no orbital, as between the atoms. Most metals' empty p shells aren't projected on, so their neighbours' counts and shares take in part of that weight.", "The d shell of Y is wide enough to take in part of the neighbours' states, so its weight in the filled states and at the Fermi level can be too high.", "These states are calculated without spin–orbit coupling, which would split Pt 5d."], "values": {"filled_shells": {"Y 4d": {"electrons_per_atom": 2.0, "centre_eV": -2.89, "lower_mark_eV": -6.5, "upper_mark_eV": -0.5}, "Ni 3d": {"electrons_per_atom": 8.7, "centre_eV": -2.52, "lower_mark_eV": -4.5, "upper_mark_eV": -1.2}, "Pt 5d": {"electrons_per_atom": 9.1, "centre_eV": -3.15, "lower_mark_eV": -3.9, "upper_mark_eV": -1.9}, "C 2p": {"electrons_per_atom": 3.5, "centre_eV": -3.41, "lower_mark_eV": -5.5, "upper_mark_eV": -0.9}}, "states_at_the_fermi_level_per_eV_per_atom": 0.46, "mean_states_per_eV_per_atom_in_ranges_from_the_fermi_level": {"−1.5 to 0 eV": 0.53, "−0.3 to 0 eV": 0.48, "0 to 0.3 eV": 0.37, "0 to 1.5 eV": 0.58}, "shares_at_the_fermi_level_percent": {"Y 4d": 37, "Ni 3d": 27, "C 2p": 13, "Pt 5d": 7, "the rest": 16}, "states_at_the_fermi_level_per_eV_per_atom_of_its_element": {"Y 4d": 0.43, "Ni 3d": 0.61, "Pt 5d": 0.17, "C 2p": 0.3}}, "structure": {"cell": {"a": 4.954, "c": 3.597}, "sites": [["Y", "2e", 0, 0.5, 0.5], ["Ni", "1a", 0, 0, 0], ["Pt", "1c", 0.5, 0.5, 0], ["C", "1b", 0, 0, 0.5]], "relaxed_in": "r²SCAN", "starting_structure": "a calculated one from the Alexandria database"}, "ground_state": {"method": "r²SCAN", "program": "our DFT code", "energy_above_hull_meV_per_atom": 82, "magnetic_order": "none"}, "notes_on_the_results": {"notes": ["Within 1.5 eV of the Fermi level the density of states, per eV and atom and averaged over about 0.1 eV, is highest (0.95) at −1.40 eV. Within 1.5 eV of the Fermi level it is lowest (0.34) at +0.15 eV."]}, "run_times": {"this_property": ["Our DFT code, r²SCAN single point with density of states (5 atoms, 490 k-points, 3,042-point k-mesh for the density of states): 39 s on 4 vCPUs (Intel Xeon)."]}}